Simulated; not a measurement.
{"formula": "Pd9Pt2Sb", "space_group": "P4/mmm", "property": "electric field gradients and quadrupole couplings", "method": {"name": "r²SCAN", "program": "our DFT code", "known_error": "These runs use our DFT code's usual PAW data, as the ground state did."}, "notes": ["The gradients are for atoms at rest. Vzz is the tensor's principal value of largest size. A coupling is the size of eQVzz/h, for the isotope's tabulated quadrupole moment Q (Stone, IAEA, INDC(NDS)-0833, 2021). A site's number counts its element's sites in the structure's order.", "Spin–orbit coupling is left out, which can move the gradients at and beside Pt and Sb. In our tests it moved some heavy elements' by next to nothing, and Bi's in Bi₂Se₃ by over half.", "We haven't compared a gradient at Pt with measurement, so the known error doesn't cover it.", "The gradients are those of the magnetic state, whose order, uneven filling of the orbitals or slight distortion can give a site a gradient or an asymmetry that the structure's symmetry forbids. Where it makes a site's atoms differ, the largest is given. An NQR line leaves out the hyperfine field of that order, which would split it.", "The remaining notes are on the crystal's structure and ground state.", "The magnetic orders were compared without spin–orbit coupling, which is strong on Pt, and can change which is lowest."], "caution": "Some of these results are doubtful; see the notes after them.", "values": {"sites": {"Pd1": {"Vzz_1e21_V_per_m2": -8.77, "asymmetry": 0.0, "isotope": "105Pd", "quadrupole_coupling_size_MHz": 140, "highest_NQR_line_MHz": 42.0}, "Pd2": {"Vzz_1e21_V_per_m2": -2.53, "asymmetry": 0.56, "isotope": "105Pd", "quadrupole_coupling_size_MHz": 40.3, "highest_NQR_line_MHz": 11.5}, "Pd3": {"Vzz_1e21_V_per_m2": -1.22, "asymmetry": 0.0, "isotope": "105Pd", "quadrupole_coupling_size_MHz": 19.4, "highest_NQR_line_MHz": 5.83}, "Pd4": {"Vzz_1e21_V_per_m2": -4.99, "asymmetry": 0.37, "isotope": "105Pd", "quadrupole_coupling_size_MHz": 79.7, "highest_NQR_line_MHz": 23.3}, "Pt": {"Vzz_1e21_V_per_m2": -2.5, "asymmetry": 0.0, "Vzz_axis": "along c"}, "Sb": {"Vzz_1e21_V_per_m2": -3.47, "asymmetry": 0.0, "isotope": "121Sb", "quadrupole_coupling_size_MHz": 45.6, "highest_NQR_line_MHz": 13.7}}}, "structure": {"cell": {"a": 3.973, "c": 11.686}, "sites": [["Pd", "1a", 0, 0, 0], ["Pd", "2e", 0, 0.5, 0.5], ["Pd", "2g", 0, 0, 0.3341], ["Pd", "4i", 0, 0.5, 0.1685], ["Pt", "2h", 0.5, 0.5, 0.3384], ["Sb", "1c", 0.5, 0.5, 0]], "relaxed_in": "r²SCAN", "starting_structure": "a calculated one from the Alexandria database"}, "ground_state": {"method": "r²SCAN", "program": "our DFT code", "energy_above_hull_meV_per_atom": 25, "magnetic_order": "antiferromagnetic", "kind_of_order_is_decided_in_this_method": false}, "notes_on_the_results": {"notes": ["At Pt, a coarser mesh of k-points changes the gradient by 11%.", "By Löwdin's projections in our DFT code, Pt's d orbitals hold 9.00 electrons, and dxy + dx²−y² − (dxz + dyz)/2 − dz² is −0.05, with z along the axis of Vzz. These counts move charge from anions to cations, so they compare only between sites with like neighbours, and to about 0.03 electron. A positive imbalance makes Vzz more positive, but uneven p orbitals, which aren't counted, often outweigh it.", "The gradient at Pd1, Pd2, Pd3, Pd4 and Pt is what is left of large parts that cancel. In our repeats of gradients over 0.3 × 10²¹ V/m² that passed our other checks, our DFT code's and VASP's sizes differed by over a quarter at 3 of 36 sites of Pd.", "At Pd1, Pd2, Pd3, Pd4 and Sb, a coarser mesh of k-points may change the gradient by up to a quarter, or by 0.04 × 10²¹ V/m² where it is small.", "The remaining notes are on the crystal's structure and ground state.", "The magnetic order is undecided, since the lowest states are too close to rank with confidence. DFT often gives a metal weak moments that the real one lacks, so this one's may not be real.", "Spin–orbit coupling takes the ground state's density of states at the Fermi level from 0.99 to 1.22 per eV per atom. So large a change may come from a sharp peak, and is then unreliable.", "Spin–orbit coupling takes the ground state's largest spin moment from 0.33 to 0.07 μB."]}, "run_times": {"this_property": ["Our DFT code, r²SCAN single point with electric field gradients (24 atoms, 512 k-points, spin-polarised): 5.0 min on 16 vCPUs (Intel Xeon).", "Our DFT code, r²SCAN single point with electric field gradients on a coarser k-mesh as a check (24 atoms, 324 k-points, spin-polarised): 4.2 min on 16 vCPUs (Intel Xeon).", "Our DFT code, r²SCAN single point (24 atoms, 324 k-points, spin-polarised): 81 s on 16 vCPUs (Intel Xeon).", "Together these used 2.8 vCPU-hours."]}}